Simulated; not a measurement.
{"formula": "BaMn(PO4)2", "space_group": "C2/m", "property": "refractive index and optical absorption", "method": {"name": "r²SCAN+U by independent particles, moved to HSE06's gap, without excitons, local fields, phonons or spin–orbit coupling", "program": "dft", "known_error": "We have no test on magnets, and in our tests on 54 other crystals with direct gaps over 1.2 eV, it missed the refractive index measured below the gap by 3% on average."}, "notes": ["In a magnet one shift for all transitions is crude, and those within an ion's own shell, which colour many such crystals, are missing.", "The onsets share the error of HSE06's gap. In our tests on 44 magnetic insulators of 3d metals, HSE06 missed the measured gap, mostly an edge of absorption, by 0.7 eV on average, and was usually too wide.", "The remaining notes are on the crystal's structure and ground state.", "In our tests on oxides, the gap in r²SCAN with a U missed measured ones by 0.5 eV on average, and was about as often too wide as too narrow.", "r²SCAN+U can choose the wrong magnetic order, or give one to a crystal that really has none."], "structure": {"cell": {"a": 7.984, "b": 5.127, "c": 7.693, "beta": 95.08}, "sites": [["Ba", "2a", 0, 0, 0], ["Mn", "2c", 0, 0, 0.5], ["P", "4i", 0.3703, 0, 0.6955], ["O", "4i", 0.2313, 0, 0.5466], ["O", "4i", 0.3175, 0, 0.8798], ["O", "8j", 0.0172, 0.2546, 0.3227]], "relaxed_in": "r²SCAN+U (U = 1.7 eV on Mn)", "starting_structure": "a calculated one, made by putting other elements into a structure from the Materials Project or the Crystallography Open Database and relaxing it with the learned potential PET-OMat"}, "values": {"refractive_index_at_long_wavelengths": 1.88, "electronic_permittivity": 3.54, "refractive_index_at_589_nm": 1.95, "refractive_index_at_589_nm_by_polarisation": {"at 36° from a": 1.91, "at 10° from b": 1.97, "at 32° from c": 1.97}, "birefringence_at_long_wavelengths": 0.044, "birefringence_at_589_nm": 0.06, "abbe_number": 16, "onset_of_direct_absorption_at_1_per_μm_eV": 3.56, "onset_above_band_gap_eV": 0.17, "onset_of_direct_absorption_at_10_per_μm_eV": 3.85, "direct_absorption_at_589_nm_per_μm": 0, "efficiency_of_an_ideal_solar_cell_0.5_μm_thick_by_direct_absorption_percent": 1.0}, "ground_state": {"method": "r²SCAN+U", "program": "dft", "energy_above_hull_meV_per_atom": 0, "magnetic_order": "antiferromagnetic"}, "notes_on_the_results": {"notes": ["Every transition is moved up by 1.19 eV, which makes the least direct gap 3.41 eV, as in HSE06. That is also its band gap, to within 0.02 eV.", "The transition across r²SCAN+U's least direct gap is forbidden or nearly so: its Kane energy 2|p|²/m is under 0.01 eV. No transition at that point up to 3.0 eV higher has a mean Kane energy of 1 eV.", "Some polarisation reaches 1 per μm at 3.53 eV, and at 3.87 eV all of them do, a spread of 0.34 eV. The first polarisation lies at 33° from c and the last at 44° from a, 84° apart.", "Up to 10 eV, the mean ε₂, smoothed, has peaks of 2.9 at 4.2 eV, 3.5 at 5.2 eV, 2.4 at 6.1 eV and 1.7 at 7.0 eV."]}, "run_times": {"this_property": ["HSE06 single point with band energies (24 atoms, 32 k-points, bands at 2 k-points, spin-polarised): 54 s on 16 vCPUs (AMD EPYC).", "r²SCAN+U single point with independent-particle optics, 2 runs (24 atoms, 128 k-points, spin-polarised): 41 s (1 k-point for the optics, 54 empty bands) and 42 min (89 empty bands) on 16 vCPUs (AMD EPYC).", "Together these used 12 vCPU-hours."]}}